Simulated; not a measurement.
{"title": "GaCl₃(g) → GaCl₂* + Cl*, at two neighbouring top atoms (bare Si and bare Si) on otherwise H-covered Si(111)", "sort": "dissociative adsorption", "process": "epitaxy on Si from the vapour, or its doping, pretreatment or contamination", "equation": "GaCl₃(g) → GaCl₂* + Cl*", "surface": "H-covered Si(111): unreconstructed. Each dangling bond bears H, except at the reacting site. The site is two neighbouring top atoms (Si and Si), which are bare. What it costs to uncover a site isn't counted. In the equation, * marks a group on the surface.", "molecules": ["gallium trichloride"], "series": [{"series": "dissociative adsorption, as the face changes (reaction: GaCl₃(g) → GaCl₂* + Cl*; crystal: Si; cover of the other sites: H)", "what_changes": "the face", "here": "(111), at two neighbouring top atoms (bare Si and bare Si)"}, {"series": "dissociative adsorption, as the reaction changes (crystal: Si; face: (111); cover of the other sites: H; at two neighbouring top atoms (bare Si and bare Si))", "what_changes": "the reaction", "here": "GaCl₃(g) → GaCl₂* + Cl*"}], "method": {"slab": "The slab has 8 atomic layers, and was built at the bulk's r²SCAN+rVV10 lattice constants. Its lowest two layers are held, as is the underside's ending of H. The top's reconstruction and cover were chosen, and weren't tested against others. For this record DFT relaxed all but the 27 held atoms of the slab's 88 (Si₇₂H₁₆), in a periodic cell of 11.53 by 11.53 Å at 120° (1.15 nm²) that is 30 Å high.", "dft": "Plane-wave PAW DFT in our DFT code, with a cutoff of 510 eV (around which the plane waves fade out), a 2×2 mesh of k-points shifted from Γ by 0.5 and 0.5 of a step, Gaussian smearing of 0.02 eV and a dipole correction. Each gas is one molecule in a box, at the same cutoff. Structures were converged on r²SCAN+rVV10's own forces, to 0.03 eV/Å unless a doubt says otherwise, by our optimiser, in which a learned potential only chooses the next point. Each energy is then a single point with a search for lower electronic states, magnetic ones included. The values in HSE06-D3(BJ), rev-vdW-DF2 and RPBE are such single points on r²SCAN+rVV10's structures, and not those methods' own minima or saddles. RPBE has no dispersion term, so can put a state that dispersion binds, as it does a large adsorbed molecule, far too high.", "search": "Paths were searched with the potential PET-MAD (PET-MAD-S 1.6, learned from r²SCAN without spin), with D3(BJ) added. From 2 choices of reacting atoms it relaxed 80 poses with the bonds half made, tried to climb from 2 of them to saddles, and drove the bonds from 10 other starts, and found 10 paths, repeats included. One of the lowest paths was then tried in DFT. A lower path, or another reaction altogether, may exist. Any barrier between the gas and the path's start wasn't searched for in DFT.", "zero_point_terms": "They are harmonic, from the vibrations of 11 atoms at and around the reacting bonds, with all the others held. Each is for r²SCAN+rVV10's own states, and needn't suit a method whose value is between others."}, "known_errors": ["This sort of step missed our check against measurements. Against 3 measured activation energies of hydrides' and HCl's sticking on Si(001) and Ge(001), with zero-point terms added and the lowest of our mechanisms for each, r²SCAN+rVV10 was off by 0.33 eV on average (98% of their mean size), and too low in each. On the same structures the error was 0.26 eV (77%) in HSE06-D3(BJ), 0.21 eV (62%) in rev-vdW-DF2, 0.19 eV (57%) in RPBE. An apparent activation energy of sticking is only a rough measure of the saddle's energy from the gas.", "In 94 random steps of this kind, a second search with two to four times the tries found a path more than 0.1 eV lower, or one with no barrier, in 6, where barriers averaged 1.0 eV. Six slower ones hadn't ended, and neither search can find a mechanism that wasn't among its routes.", "On our structures, mostly of non-metals, VASP's single points repeated 133 of r²SCAN+rVV10's barriers to 0.008 eV on average (1% of their mean size), and 159 reaction energies to 0.012 eV (1%). A finer k-mesh moved such values by under 0.01 eV on average (under 1%), and by 0.17 eV at most.", "Energies are electronic ones, extrapolated to no smearing, with no zero-point, thermal or entropy terms and no spin–orbit coupling. They hold for this slab and coverage, and the slab's size wasn't varied for this case."], "reacting_bonds": {"site_and_mechanism": "GaCl₂ goes to a surface Si atom and Cl to the other", "bonds_to_form": ["Ga89–Si5", "Cl90–Si1"], "bonds_to_break": ["Ga89–Cl90"]}, "outcome": "No barrier was found along this path. DFT followed it downhill to the reacted state. It starts 0.05 eV below the reactants apart, with the gas's nearest atom 4.1 Å from one of the surface's.", "values": [{"quantity": "barrier from the path's start to its end", "definition": "No saddle was found, in r²SCAN+rVV10. The other methods didn't test that.", "eV": {"r²SCAN+rVV10": 0.0}}, {"quantity": "reaction energy", "definition": "The energy of the path's end less that of the reactants apart. It's negative where the step releases energy. The product is the minimum in which this path ends, and may not be the lowest.", "eV": {"r²SCAN+rVV10": -3.04, "HSE06-D3(BJ)": -3.24, "rev-vdW-DF2": -3.09, "RPBE": -2.26}, "agreement": "The slab's 3 methods with dispersion agree on the sign, and span 0.20 eV, or 7% of r²SCAN+rVV10's value. RPBE, without dispersion, has the same sign as r²SCAN+rVV10.", "zero_point_term_to_add_eV": {"r²SCAN+rVV10": 0.03}}], "states": {"about": "All of these are r²SCAN+rVV10's, unless a key names another method. An atom's number is its place in the cell, and a bonded neighbour is any atom within about 1.3 times the sum of the covalent radii, which at a saddle can be a mere contact. Energies count from the surface before the step, with any arriving gas far away. Bader's charges are left out where their basins were doubtful, and on a slab with covalent bonds between like atoms, where their signs can mislead. Löwdin's are on another scale, and are too positive by the electrons that their orbitals miss, as their mean shows. Atoms' moments are Hirshfeld's. A slab's gap and edges are those of the whole thin slab at its k-points, surface states and underside included, so they aren't the material's own. Those points omit Γ, so they can overstate even the slab's gap, and serve only to compare states. Where a molecule has no bound empty level, its LUMO is a state of its box. The dipole is the whole cell's, and is positive where its positive end is on top.", "in_order": [{"state": "the surface before the step", "is": "a minimum", "bonded_neighbours_Å": {"Si1": "Si10 2.33, Si14 2.33, Si13 2.33", "Si5": "Si18 2.33, Si14 2.33, Si17 2.33"}, "loewdin_charges_e": {"Si1": 0.03, "Si5": 0.03, "mean of all atoms": 0.04}, "moments_muB": {"cell": 0.0, "Si1": -0.58, "Si5": 0.58}, "gap_eV": {"r²SCAN+rVV10": 1.05, "HSE06-D3(BJ)": 1.42}, "band_edges_from_the_vacuum_eV": {"r²SCAN+rVV10": {"highest_filled": -5.02, "lowest_empty": -3.98}, "HSE06-D3(BJ)": {"highest_filled": -5.24, "lowest_empty": -3.82}}, "dipole_e_Å": -0.02}, {"state": "the arriving gas", "is": "a molecule of GaCl₃", "lengths_Å": {"Ga89–Cl90": 2.1}, "bonded_neighbours_Å": {"Ga89": "Cl90 2.10, Cl91 2.10, Cl92 2.10", "Cl90": "Ga89 2.10"}, "loewdin_charges_e": {"Ga89": 0.85, "Cl90": -0.21, "mean of all atoms": 0.05}, "homo_lumo_gap_eV": {"r²SCAN+rVV10": 5.66, "HSE06-D3(BJ)": 6.6}}, {"state": "the path's start", "is": "no minimum, but the point from which DFT's free relaxation began, as the potential's search placed it", "energy_eV": -0.05, "lengths_Å": {"Ga89–Si5": 4.09, "Cl90–Si1": 4.5, "Ga89–Cl90": 2.12}}, {"state": "the path's end", "is": "a minimum", "energy_eV": -3.04, "lengths_Å": {"Ga89–Si5": 2.37, "Cl90–Si1": 2.11, "Ga89–Cl90": 3.28}, "bonded_neighbours_Å": {"Si1": "Cl90 2.11, Si14 2.34, Si13 2.35, Si10 2.36", "Si5": "Si17 2.35, Si14 2.35, Si18 2.35, Ga89 2.37", "Ga89": "Cl92 2.14, Cl91 2.14, Si5 2.37", "Cl90": "Si1 2.11"}, "loewdin_charges_e": {"Si1": 0.37, "Si5": -0.03, "Ga89": 0.54, "Cl90": -0.21, "mean of all atoms": 0.04}, "gap_eV": {"r²SCAN+rVV10": 1.26, "HSE06-D3(BJ)": 1.68}, "dipole_e_Å": -0.55}]}, "structures": {"about": "Positions in Å of the reacting groups and the atoms that hold them, with the vacuum along +z. The slab is periodic in its plane, so two bonded atoms may be printed a cell apart. The minima and saddles are r²SCAN+rVV10's.", "the path's start": "Si1 0.07 2.24 17.22; Si5 1.95 5.59 18.10; Si10 0.02 -0.05 16.89; Si13 -1.94 3.36 16.90; Si14 2.00 3.49 17.03; Si17 0.12 6.61 16.98; Si18 3.78 6.61 16.97; Ga89 1.60 4.94 22.12; Cl90 0.61 3.15 21.59; Cl91 3.63 4.86 22.68; Cl92 0.46 6.64 22.61", "the path's end": "Si1 0.02 2.26 17.61; Si5 1.91 5.53 17.64; Si10 0.00 0.00 16.94; Si13 -1.93 3.34 16.89; Si14 1.95 3.32 16.84; Si17 -0.02 6.65 16.91; Si18 3.85 6.65 16.93; Ga89 1.81 5.30 20.00; Cl90 0.15 2.48 19.70; Cl91 3.39 4.43 21.16; Cl92 0.28 6.19 21.20"}, "run_times": ["relaxations with the learned potential PET-MAD and D3(BJ) (88 atoms): 55 s on 8 vCPUs (AMD EPYC).", "r²SCAN+rVV10 relaxation in our DFT code, with the learned potential PET-MAD choosing the steps, 5 runs (88 atoms): 64 to 160 s each on 16 vCPUs (AMD EPYC).", "r²SCAN+rVV10 single point in our DFT code, with a search for lower electronic states, 7 runs (88 to 92 atoms): 147 to 241 s each on 16 vCPUs (AMD EPYC, Intel Xeon).", "search for the step's paths with the learned potential PET-MAD and D3(BJ) (92 atoms): 382 s on 16 vCPUs (Intel Xeon).", "r²SCAN+rVV10 relaxation of a molecule in our DFT code, with the learned potential PET-MAD choosing the steps (4 atoms): 15 s on 8 vCPUs (AMD EPYC).", "r²SCAN+rVV10 single point of a molecule in our DFT code, with a search for lower electronic states (4 atoms): 17 s on 8 vCPUs (AMD EPYC).", "r²SCAN+rVV10 search for saddles and their ends in our DFT code, with the learned potential PET-MAD choosing the steps (92 atoms): 381 s on 16 vCPUs (AMD EPYC).", "rev-vdW-DF2 single point of a molecule in our DFT code, with a search for lower electronic states (4 atoms): 13 s on 8 vCPUs (AMD EPYC).", "RPBE single point of a molecule in our DFT code, with a search for lower electronic states (4 atoms): 8 s on 8 vCPUs (AMD EPYC).", "HSE06-D3(BJ) single point of a molecule in our DFT code, with a search for lower electronic states (4 atoms): 15 s on 8 vCPUs (AMD EPYC).", "rev-vdW-DF2 single point in our DFT code, with a search for lower electronic states, 2 runs (88 to 92 atoms): 105 to 106 s each on 16 vCPUs (AMD EPYC).", "RPBE single point in our DFT code, with a search for lower electronic states, 2 runs (88 to 92 atoms): 43 to 96 s each on 16 vCPUs (AMD EPYC).", "HSE06-D3(BJ) single point in our DFT code, with a search for lower electronic states (88 atoms): 16 s on one H200.", "HSE06-D3(BJ) single point in our DFT code, with a search for lower electronic states (92 atoms): 249 s on 16 vCPUs (AMD EPYC).", "r²SCAN+rVV10 force constants by finite differences in our DFT code, 2 runs (88 to 92 atoms): 1,118 to 1,219 s each on 16 vCPUs (AMD EPYC, Intel Xeon).", "r²SCAN+rVV10 force constants by finite differences in our DFT code (4 atoms): 50 s on 8 vCPUs (AMD EPYC)."]}